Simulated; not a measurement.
{"formula": "Ca2Pt4Sn3", "space_group": "Cmce", "property": "relaxed structure and formation energy", "method": {"name": "r²SCAN", "program": "our DFT code", "known_error": "On alloys and other crystals with few anions or none in our tests, it missed measured formation enthalpies by 0.05 eV per atom and volumes by 1.5% on average. Its competing phases and elements may have used any of our builds. Put on one zero, their energies agreed within 0.13 meV per atom in nine of ten, but about one magnetic run in fifty ended in another state."}, "notes": ["A learned potential took the relaxation's first steps, and DFT finished it. No distortion of lower symmetry was looked for, except any that an order of spins or orbitals brings, so the crystal may be unstable against one.", "The values with spin–orbit coupling rest on a further run, with no atom moved. All the others leave it out. In our tests on six compounds, our DFT code and VASP differed by 0.01 eV per atom on average in the coupling's effect on the formation energy.", "The hull is built from a list of measured and predicted phases of these elements, in the same method. Most of those were relaxed by a learned potential and then loosely by DFT, which in a few left the potential's cell as it was.", "In our tests the cohesive energies of 22 transition metals missed by 0.4 eV per atom on average, and a compound carries its elements' errors in proportion.", "The states at the Fermi level are averaged over about 0.1 eV.", "A label such as Pt1 counts that element's sites, in the structure's order.", "The formation energy is relative to fcc Ca, fcc Pt and grey Sn.", "Our list of phases has no other structure of this formula, so none was compared.", "r²SCAN puts grey tin, the reference for Sn, about 0.1 eV per atom too far below white tin, the metal (against the real difference in Mehl et al., arXiv:2010.07168). So a metal's formation energy can be about 0.1 eV too high for each Sn atom, as our fit to measured intermetallics also finds, with a wide scatter. That changes its energy above the hull only where elemental Sn is a competing phase."], "values": {"formation_energy_eV_per_atom": -0.83, "energy_above_hull_meV_per_atom": 43, "cohesive_energy_eV_per_atom": 4.9, "band_gap_eV": 0.0, "states_at_fermi_level_per_eV_per_atom": 0.44, "unenhanced_sommerfeld_coefficient_mJ_per_K2_per_mol_of_atoms": 1.03, "density_g_per_cm3": 10.91, "volume_Å3_per_atom": 20.57, "magnetic_order": "none", "formation_energy_with_spin_orbit_eV_per_atom": -0.796, "band_gap_with_spin_orbit_eV": 0.0, "states_at_fermi_level_with_spin_orbit_per_eV_per_atom": 0.44, "dimensions_of_bonding": 3, "is_polar": false, "nearest_neighbours_Å": {"Pt–Sn": 2.68, "Ca–Pt": 3.0}, "neighbours": {"Ca": "7 Pt at 3.00 to 3.36 Å, 7 Sn at 3.30 to 3.80 Å and 3 Ca (1 at 3.45 and 2 at 3.81 Å)", "Pt1": "3 Sn (2 at 2.68 and 1 at 2.75 Å), 4 Pt (2 at 2.98 and 2 at 3.03 Å) and 4 Ca (2 at 3.00 and 2 at 3.36 Å)", "Pt2": "5 Sn (2 at 2.72, 2 at 2.77 and 1 at 2.79 Å), 2 Pt at 2.98 Å and 3 Ca (1 at 3.11 and 2 at 3.31 Å)", "Sn1": "6 Pt (4 at 2.68 and 2 at 2.79 Å) and 6 Ca (2 at 3.41 and 4 at 3.48 Å) [icosahedron]", "Sn2": "5 Pt (2 at 2.72, 1 at 2.75 and 2 at 2.77 Å), 2 Sn at 3.03 Å and 2 Ca at 3.30 Å [2 more Ca at 3.80 Å]"}, "lowest_mixture_of_other_formulas": [{"formula": "CaPtSn", "space_group": "Pnma", "share_of_atoms": 0.5, "formation_energy_eV_per_atom": -1.0, "structure_is_from": "the Materials Project"}, {"formula": "PtSn", "space_group": "P6_3/mmc", "share_of_atoms": 0.333, "formation_energy_eV_per_atom": -0.607, "structure_is_from": "the Materials Project"}, {"formula": "CaPt2", "space_group": "Fd-3m", "share_of_atoms": 0.167, "formation_energy_eV_per_atom": -1.024, "structure_is_from": "the Materials Project"}], "energy_above_that_mixture_meV_per_atom": 43}, "structure": {"cell": {"a": 6.053, "b": 16.424, "c": 7.447}, "sites": [["Ca", "8f", 0, 0.0959, 0.4055], ["Pt", "8e", 0.25, 0.4275, 0.25], ["Pt", "8f", 0, 0.1695, 0.0209], ["Sn", "4a", 0, 0, 0], ["Sn", "8e", 0.25, 0.26, 0.25]], "relaxed_in": "r²SCAN", "before_relaxation": {"source": "a calculated one from the Alexandria database", "space_group": "Cmce", "cell": {"a": 6.062, "b": 16.544, "c": 7.542}, "sites": [["Ca", "8f", 0, 0.0959, 0.4047], ["Pt", "8e", 0.25, 0.4279, 0.25], ["Pt", "8f", 0, 0.1688, 0.022], ["Sn", "4a", 0, 0, 0], ["Sn", "8e", 0.25, 0.2604, 0.25]]}}, "notes_on_the_results": {"notes": ["The relaxed crystal is itself among the listed phases, one from Alexandria.", "No lower state came from starting with parallel spins."]}, "run_times": {"relaxation_and_ground_state": ["The learned potential PET-MAD, first guess at the structure, which DFT may not use (18 atoms): 10 s on 4 vCPUs (Intel Xeon).", "Our DFT code, r²SCAN single point, 2 runs (18 atoms): 21 s (96 k-points, light settings) and 23 s (24 k-points, spin-polarised) on 4 vCPUs (AMD EPYC).", "Our DFT code, r²SCAN single point, 3 runs (18 atoms): from 12 s (240 k-points) to 14 s (96 k-points, spin-polarised, light settings) on 16 vCPUs (AMD EPYC), summing to 39 s.", "Our DFT code, r²SCAN relaxation (18 atoms, 120 k-points, 4 steps): 14 s on 16 vCPUs (AMD EPYC).", "Our DFT code, r²SCAN single point with band energies (18 atoms, 144 k-points, bands at 116 k-points): 31 s on 16 vCPUs (AMD EPYC).", "Our DFT code, r²SCAN single point with density of states (18 atoms, 48 k-points, 384-point k-mesh for the density of states): 20 s on 16 vCPUs (AMD EPYC).", "Our DFT code, r²SCAN+SOC single point with density of states (18 atoms, 48 k-points, 384-point k-mesh for the density of states): 65 s on 16 vCPUs (AMD EPYC).", "Together these used 49 vCPU-minutes."]}}